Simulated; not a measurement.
{"material": "Sr on β-Ga₂O₃(100)", "family": "contacts to zinc oxide and gallium oxide", "design": {"semiconductor": "beta-Ga2O3", "face": "(100)", "contact": "Sr"}, "name": "Sr on β-Ga₂O₃(100)", "semiconductor": "beta-Ga2O3", "semiconductor_face": "(100)", "contact": "Sr", "contact_structure": "fcc", "contact_space_group": "Fm-3m", "spin": "none, so any magnetic order is left out", "terminating_element": null, "segregated_element": null, "method": "Periodic cells of alternating semiconductor and contact, each with two interfaces and its own orientation of the contact, which takes the strain. The learned potential PET-MAD chose each cell's endings and arrangement. The DFT code then relaxed all but the semiconductor's middle in r²SCAN (PAW, 480 eV). A barrier joins r²SCAN's Fermi level to the bulk's HSE06 band edges through the electrostatic potential in that middle. It and the interface energy are means of the cell's two interfaces. The interface energy is against the bulk semiconductor and the strained contact, whose strain energy is the learned potential's, at the chemical potentials given, which are in the middle of any range that is left free, and against the pure element for any added atoms. That with no reservoir has each cell at the potentials that favour it least, of those that the two crystals allow. A relaxation has settled once its forces are under 0.12 eV/Å and the next step promises under 0.03 eV, or once they are under 0.35 eV/Å and two steps have gained under 0.03 eV.", "check_against_measurements": {"summary": "This method failed its comparison with measurements on such contacts. Against published electron barriers of 28 contacts on ZnO and β-Ga₂O₃, it was 0.57 eV off (root mean square), and 0.28 eV too low on average. The difference between two contacts was 0.75 eV off, which is worse than the 0.25 eV of predicting none, as it makes barriers vary with the metal far more than measured ones do. Compounds and interface energies are unchecked. That comparison came before the search was made to favour stoichiometric faces, and a rerun of most of its cases was still worse than predicting none. The calculated gaps of ZnO and β-Ga₂O₃ are only 2.50 and 4.19 eV, against a measured 3.35 (as quoted in Allen's thesis, University of Canterbury, 2008) and 4.88 (as quoted by Mock et al., Physical Review B 96, 245205, 2017), so hole barriers are probably too low. So these values are this method's, and aren't known to be a real contact's.", "properties": {}}, "notes": ["every interface is clean and at 0 K; the search lets the outer 3 to 4 Å of each crystal mix, which for a reactive metal can take up most or all of the contact, as that may be only 11 Å thick", "the search is short and can miss the lowest arrangement, and the barriers have no image lowering or band bending", "the k-mesh is shifted to leave out the zone's centre, so states at a band's very edge aren't sampled; a negative barrier means that the Fermi level lies in the band, and its size is rough", "in choosing the cells, any more or less O than a stoichiometric face has was priced at whichever end of the semiconductor's range of chemical potentials favours it least"], "caution": "Some of these results are doubtful; see the notes after them.", "electron_barrier_eV": 0.09, "hole_barrier_eV": 4.1, "hse06_band_gap_eV": 4.19, "interface_energy_J_per_m2": -5.98, "interface_energy_with_no_reservoir_J_per_m2": -3.22, "values_are": "means over the cells", "cells_without_a_result": 0, "barrier_standard_error_eV": 0.27, "barrier_standard_error_is": "from the 0.27 eV by which such a contact's cells usually scatter", "chemical_potentials_against_the_elements_eV": {"Ga": -2.61, "O": -1.74, "Sr": 0.0}, "cells": [{"contact_face": "(110)", "contact_strains_percent": [5.7, -4.8], "area_angstrom2": 52.9, "formula": "Ga51O87Sr14", "electron_barrier_eV": 0.09, "hole_barrier_eV": 4.1, "interface_energy_J_per_m2": -5.98, "k_mesh": [6, 4, 1], "largest_force_eV_per_angstrom": 0.11, "relaxation_settled": true, "thickest_mixed_layer_angstrom": 4.7, "contact_atoms": 14, "contact_atoms_over_3.6_angstrom_from_the_semiconductors": 0, "structure_from_the_learned_potential": {"lattice_angstrom": [[0.0, 5.808, 0.0], [-9.115, 0.0, 0.0], [-0.513, -0.578, 38.0]], "species": ["O", "O", "Sr", "Sr", "O", "O", "O", "Ga", "O", "O", "Sr", "Sr", "O", "O", "O", "O", "Ga", "Ga", "O", "O", "Ga", "Ga", "Ga", "Ga", "O", "O", "O", "O", "O", "O", "Ga", "Ga", "Ga", "Ga", "Ga", "O", "Ga", "O", "O", "O", "O", "O", "O", "O", "O", "O", "O", "O", "Ga", "Ga", "Ga", "Ga", "Ga", "Ga", "O", "O", "O", "O", "O", "O", "Ga", "Ga", "Ga", "Ga", "Ga", "Ga", "O", "O", "O", "O", "O", "O", "O", "O", "O", "O", "O", "O", "Ga", "Ga", "Ga", "Ga", "Ga", "Ga", "O", "O", "O", "O", "O", "O", "Ga", "Ga", "Ga", "Ga", "Ga", "Ga", "O", "O", "O", "O", "O", "O", "O", "O", "O", "O", "O", "O", "Ga", "Ga", "Ga", "Ga", "Ga", "Ga", "O", "O", "O", "O", "O", "O", "Ga", "Ga", "Ga", "Ga", "O", "O", "Ga", "O", "O", "O", "Ga", "O", "Sr", "O", "O", "Sr", "O", "Ga", "Ga", "O", "O", "Sr", "O", "O", "O", "Sr", "Sr", "Sr", "Sr", "Sr", "Sr", "Sr"], "cartesian_positions_angstrom": [[-3.11, 2.886, -16.985], [-7.538, 3.154, -15.438], [-0.922, 2.916, -15.268], [-5.096, 2.549, -15.228], [-1.059, 5.254, -15.349], [-4.957, 0.144, -15.289], [-7.649, 0.641, -13.996], [-7.594, 2.449, -13.647], [-5.949, 2.976, -12.985], [-0.123, 2.989, -12.99], [-5.658, 5.588, -12.94], [-0.491, 5.602, -12.948], [-7.595, 4.347, -11.134], [-4.499, 1.538, -11.079], [-7.594, 1.601, -11.101], [-1.576, 1.542, -11.076], [-6.048, 2.901, -10.979], [-0.025, 2.909, -10.981], [-4.484, 4.237, -11.024], [-1.591, 4.238, -11.02], [-3.039, 2.875, -10.714], [-7.595, 0.041, -10.016], [-4.527, 0.003, -9.958], [-1.545, 0.006, -9.953], [-6.061, 2.901, -9.021], [-0.015, 2.902, -9.022], [-6.073, 0.057, -9.014], [0.0, 0.059, -9.012], [-3.038, 0.05, -8.943], [-3.039, 2.88, -8.859], [-7.595, 2.915, -7.957], [-1.475, 2.913, -7.85], [-4.601, 2.913, -7.849], [-6.09, 5.743, -7.034], [-9.101, 5.743, -7.033], [-7.595, 4.519, -7.067], [-3.039, 5.725, -7.001], [-1.502, 4.532, -7.017], [-4.574, 4.532, -7.016], [-7.595, 1.35, -6.94], [-1.502, 1.332, -6.898], [-4.573, 1.332, -6.898], [-3.038, 0.15, -5.066], [0.014, 0.149, -5.073], [-6.089, 0.149, -5.073], [-3.038, 2.77, -4.931], [0.0, 2.77, -4.931], [-6.076, 2.77, -4.931], [-1.519, 1.561, -4.864], [-7.596, 1.561, -4.864], [-4.557, 1.561, -4.864], [-3.038, 4.38, -4.054], [0.0, 4.38, -4.054], [-6.076, 4.38, -4.054], [-1.519, 4.423, -3.02], [-7.596, 4.423, -3.02], [-4.557, 4.423, -3.02], [-1.519, 1.426, -2.931], [-7.596, 1.426, -2.931], [-4.557, 1.426, -2.931], [0.0, 1.469, -1.897], [-6.076, 1.469, -1.897], [-3.038, 1.469, -1.897], [-1.519, 4.288, -1.087], [-7.596, 4.288, -1.087], [-4.557, 4.288, -1.087], [0.0, 3.079, -1.02], [-6.076, 3.079, -1.02], [-3.038, 3.079, -1.02], [0.0, 5.69, -0.913], [-6.076, 5.69, -0.913], [-3.038, 5.69, -0.913], [-1.519, 4.504, 0.913], [-7.596, 4.504, 0.913], [-4.557, 4.504, 0.913], [-1.519, 1.308, 1.02], [-7.596, 1.308, 1.02], [-4.557, 1.308, 1.02], [0.0, 0.099, 1.087], [-6.076, 0.099, 1.087], [-3.038, 0.099, 1.087], [-1.519, 2.918, 1.897], [-7.596, 2.918, 1.897], [-4.557, 2.918, 1.897], [0.0, 2.961, 2.931], [-6.076, 2.961, 2.931], [-3.038, 2.961, 2.931], [0.0, 5.772, 3.02], [-6.076, 5.772, 3.02], [-3.038, 5.772, 3.02], [-7.596, 0.006, 4.054], [-4.557, 0.006, 4.054], [-1.519, 0.006, 4.054], [0.0, 2.826, 4.864], [-6.076, 2.826, 4.864], [-3.038, 2.826, 4.864], [-7.596, 1.616, 4.931], [-4.557, 1.616, 4.931], [-1.519, 1.616, 4.931], [-7.58, 4.237, 5.062], [-4.574, 4.238, 5.065], [-1.518, 4.237, 5.063], [-3.05, 3.058, 6.889], [-9.1, 3.051, 6.891], [-6.077, 3.036, 6.93], [-9.098, 5.669, 7.0], [-3.054, 5.667, 7.01], [-6.078, 5.692, 7.066], [-4.573, 4.463, 7.016], [-1.517, 4.472, 7.012], [-7.584, 4.461, 7.012], [-3.078, 1.48, 7.855], [-9.065, 1.472, 7.864], [-6.081, 1.483, 7.987], [-1.518, 1.47, 8.86], [-1.512, 4.317, 8.957], [-4.559, 4.33, 8.973], [-7.599, 4.326, 8.965], [-4.53, 1.521, 9.028], [-7.619, 1.502, 9.045], [-3.044, 4.378, 9.94], [-6.085, 4.383, 9.955], [-9.098, 4.33, 9.952], [-1.515, 1.416, 10.724], [-6.058, 0.17, 10.936], [-2.958, 2.813, 11.034], [-4.563, 1.579, 11.016], [-0.068, 2.767, 11.051], [-2.945, 0.084, 11.072], [-0.102, 0.052, 11.062], [-7.607, 1.471, 11.076], [-6.084, 2.925, 11.137], [-1.504, 4.226, 12.628], [-4.602, 1.43, 12.969], [-7.537, 1.192, 13.018], [-5.679, 4.949, 13.091], [-1.472, 1.64, 13.533], [-3.157, 0.938, 13.986], [-8.965, 0.8, 14.096], [-3.252, 4.891, 14.245], [-0.151, 4.863, 14.649], [-6.136, 1.975, 14.906], [-8.541, 1.683, 15.734], [-3.561, 1.706, 15.672], [-6.114, 5.378, 15.51], [-1.449, 3.03, 15.625], [-4.046, 5.287, 16.529], [-8.044, 5.379, 16.814], [-5.466, 2.296, 19.323], [-1.851, 2.083, 19.307], [-8.123, 4.95, 21.81], [-3.561, 4.976, 21.382]]}, "structure_relaxed_in_r2scan": {"lattice_angstrom": [[0.0, 5.808, 0.0], [-9.115, 0.0, 0.0], [0.01, -0.43, 38.79]], "species": ["O", "O", "Sr", "Sr", "O", "O", "O", "Ga", "O", "O", "Sr", "Sr", "O", "O", "O", "O", "Ga", "Ga", "O", "O", "Ga", "Ga", "Ga", "Ga", "O", "O", "O", "O", "O", "O", "Ga", "Ga", "Ga", "Ga", "Ga", "O", "Ga", "O", "O", "O", "O", "O", "O", "O", "O", "O", "O", "O", "Ga", "Ga", "Ga", "Ga", "Ga", "Ga", "O", "O", "O", "O", "O", "O", "Ga", "Ga", "Ga", "Ga", "Ga", "Ga", "O", "O", "O", "O", "O", "O", "O", "O", "O", "O", "O", "O", "Ga", "Ga", "Ga", "Ga", "Ga", "Ga", "O", "O", "O", "O", "O", "O", "Ga", "Ga", "Ga", "Ga", "Ga", "Ga", "O", "O", "O", "O", "O", "O", "O", "O", "O", "O", "O", "O", "Ga", "Ga", "Ga", "Ga", "Ga", "Ga", "O", "O", "O", "O", "O", "O", "Ga", "Ga", "Ga", "Ga", "O", "O", "Ga", "O", "O", "O", "Ga", "O", "Sr", "O", "O", "Sr", "O", "Ga", "Ga", "O", "O", "Sr", "O", "O", "O", "Sr", "Sr", "Sr", "Sr", "Sr", "Sr", "Sr"], "cartesian_positions_angstrom": [[-4.345, 3.329, -17.633], [-7.457, 3.071, -15.426], [-0.774, 2.782, -15.378], [-5.045, 2.526, -15.369], [-1.018, 5.111, -15.429], [-5.179, 0.088, -15.32], [-7.765, 0.612, -13.827], [-7.557, 2.431, -13.616], [-5.94, 2.962, -12.938], [-0.046, 3.058, -12.953], [-5.657, 5.555, -12.967], [-0.713, 5.528, -13.054], [-7.547, 4.322, -11.018], [-4.498, 1.546, -11.009], [-7.562, 1.627, -10.993], [-1.531, 1.559, -11.024], [-6.026, 2.907, -10.968], [0.018, 2.928, -10.993], [-4.485, 4.24, -10.964], [-1.553, 4.246, -10.961], [-3.017, 2.876, -10.757], [-7.577, 0.052, -9.989], [-4.514, 0.007, -9.937], [-1.519, 0.023, -9.941], [-6.04, 2.907, -8.956], [0.005, 2.912, -8.971], [-6.055, 0.059, -8.954], [0.018, 0.06, -8.958], [-3.016, 0.045, -8.907], [-3.02, 2.885, -8.859], [-7.579, 2.922, -7.941], [-1.469, 2.921, -7.861], [-4.567, 2.918, -7.852], [-6.074, 5.735, -7.027], [-9.091, 5.737, -7.027], [-7.583, 4.513, -6.992], [-3.024, 5.723, -6.997], [-1.493, 4.522, -6.955], [-4.553, 4.523, -6.953], [-7.587, 1.351, -6.888], [-1.5, 1.337, -6.862], [-4.555, 1.335, -6.859], [-3.03, 0.16, -5.029], [0.014, 0.158, -5.035], [-6.079, 0.158, -5.035], [-3.038, 2.77, -4.931], [0.0, 2.77, -4.931], [-6.076, 2.77, -4.931], [-1.519, 1.561, -4.864], [-7.596, 1.561, -4.864], [-4.557, 1.561, -4.864], [-3.038, 4.38, -4.054], [0.0, 4.38, -4.054], [-6.076, 4.38, -4.054], [-1.519, 4.423, -3.02], [-7.596, 4.423, -3.02], [-4.557, 4.423, -3.02], [-1.519, 1.426, -2.931], [-7.596, 1.426, -2.931], [-4.557, 1.426, -2.931], [0.0, 1.469, -1.897], [-6.076, 1.469, -1.897], [-3.038, 1.469, -1.897], [-1.519, 4.288, -1.087], [-7.596, 4.288, -1.087], [-4.557, 4.288, -1.087], [0.0, 3.079, -1.02], [-6.076, 3.079, -1.02], [-3.038, 3.079, -1.02], [0.0, 5.69, -0.913], [-6.076, 5.69, -0.913], [-3.038, 5.69, -0.913], [-1.519, 4.504, 0.913], [-7.596, 4.504, 0.913], [-4.557, 4.504, 0.913], [-1.519, 1.308, 1.02], [-7.596, 1.308, 1.02], [-4.557, 1.308, 1.02], [0.0, 0.099, 1.087], [-6.076, 0.099, 1.087], [-3.038, 0.099, 1.087], [-1.519, 2.918, 1.897], [-7.596, 2.918, 1.897], [-4.557, 2.918, 1.897], [0.0, 2.961, 2.931], [-6.076, 2.961, 2.931], [-3.038, 2.961, 2.931], [0.0, 5.772, 3.02], [-6.076, 5.772, 3.02], [-3.038, 5.772, 3.02], [-7.596, 0.006, 4.054], [-4.557, 0.006, 4.054], [-1.519, 0.006, 4.054], [0.0, 2.826, 4.864], [-6.076, 2.826, 4.864], [-3.038, 2.826, 4.864], [-7.596, 1.616, 4.931], [-4.557, 1.616, 4.931], [-1.519, 1.616, 4.931], [-7.586, 4.229, 5.034], [-4.566, 4.23, 5.036], [-1.518, 4.229, 5.035], [-3.042, 3.05, 6.863], [-9.107, 3.045, 6.866], [-6.078, 3.039, 6.888], [-9.105, 5.678, 6.959], [-3.045, 5.677, 6.968], [-6.077, 5.691, 7.006], [-4.564, 4.467, 7.007], [-1.515, 4.471, 7.008], [-7.59, 4.465, 7.006], [-3.055, 1.475, 7.874], [-9.088, 1.467, 7.882], [-6.08, 1.475, 7.956], [-1.517, 1.458, 8.89], [-1.512, 4.311, 8.921], [-4.556, 4.333, 8.925], [-7.604, 4.328, 8.925], [-4.537, 1.516, 8.977], [-7.612, 1.496, 8.994], [-3.044, 4.365, 9.915], [-6.084, 4.378, 9.922], [-9.102, 4.319, 9.937], [-1.512, 1.4, 10.818], [-6.051, 0.168, 10.866], [-2.97, 2.803, 10.975], [-4.562, 1.567, 10.99], [-0.05, 2.763, 11.002], [-2.969, 0.07, 11.016], [-0.091, 0.036, 11.016], [-7.589, 1.476, 11.042], [-6.082, 2.907, 11.059], [-1.539, 4.19, 12.657], [-4.611, 1.437, 12.902], [-7.509, 1.2, 12.93], [-5.697, 5.002, 13.091], [-1.487, 1.52, 13.205], [-3.146, 0.924, 13.895], [-8.979, 0.808, 13.953], [-3.296, 4.895, 14.196], [-0.16, 4.878, 14.541], [-6.124, 2.046, 14.908], [-8.584, 1.722, 15.535], [-3.485, 1.717, 15.534], [-6.115, 5.486, 15.417], [-1.455, 3.016, 15.716], [-4.075, 5.412, 16.551], [-8.082, 5.481, 16.686], [-6.259, 2.646, 19.898], [-2.61, 2.278, 19.76], [-7.628, 5.074, 22.802], [-3.197, 4.916, 22.302]]}}], "notes_on_the_results": {"notes": ["in cell 1 one or more of the contact's atoms have at least four O neighbours, as in their oxide, which the mixed layer's thickness can miss; the barrier is that of this reacted interface", "in cell 1 the two interfaces together hold much more O than the semiconductor's formula gives, as the search could add and remove atoms; a real contact with less O to draw on could have another barrier", "in cell 1 none of the contact's atoms is clear of the semiconductor's, so the Fermi level is the reacted layer's, which needn't be a metal", "at electron barriers under 0.31 eV the Fermi level is inside r²SCAN's own conduction band, whose electrons may hold the barrier up", "in its cell the two crystals have mixed, so the interface isn't abrupt: the barrier there is that of the mixed layer found, and not of the contact's own crystal and face, and the interface energy includes the heat of that reaction, as far as this thin cell and short search let it go", "the search could add or remove atoms at the chemical potentials given, as if from a reservoir, and the interface energy includes what that gained; had the two crystals been their only source, with pure elements left over, the same cells would give −3.22 J/m², or less if those elements reacted in turn", "the valence edge is the highest level on the k-mesh, without spin–orbit coupling, so the gap and the hole barrier may be a little over this method's converged values"]}, "run_times": ["structure search with the learned potential PET-MAD, 2 runs (95 to 152 atoms): 459 to 847 s each on 16 vCPUs (AMD EPYC).", "r²SCAN relaxation (152 atoms): 259 s on 16 vCPUs (AMD EPYC).", "r²SCAN single point (152 atoms): 813 s on 16 vCPUs (Intel Xeon)."]}